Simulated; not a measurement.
{"formula": "Na6VF12", "space_group": "P-1", "property": "orbital make-up of the electronic states", "method": {"name": "r²SCAN, with Löwdin's projections of the states", "program": "our DFT code", "known_error": "In our tests on 61 crystals, our DFT code and VASP agreed within 0.05 eV on a centre and 1 point on a share nine times in ten, but another choice of orbitals often changes a share by 10 to 60% of itself, and typically moves a centre by 0.1 eV, or by 0.3 for an early metal's d and 0.7 for a metal's p."}, "notes": ["Our DFT code projects the states on free atoms' orbitals, made orthogonal by Löwdin's method, and our own script averages over energy, so counts and shares are approximate.", "A shell's centre is the mean energy of the middle 80% of its filled states, over all its element's atoms, and its marks are the means around their 10% and 90% points. Its count includes its share of the bonds, so a formally empty shell has one too.", "What a shell has below the lowest energy that is counted, as in the 2s bands of N, O and F, is left out, so its count can be short.", "Energies are from the valence-band top, and states are counted down to −12 eV. A shell may have gaps between its marks, so its centre is a mean and needn't be a level. Weight in a distant band can pull a mark far out, and the centre too.", "The shares of the highest filled and the lowest empty state are means over any states that are degenerate with them. Those within 0.3 eV can differ, since a flatter band nearby can outweigh that state.", "The rest of the states lies in shells that aren't named, such as most elements' outer s, or in no orbital, as between the atoms. Most metals' empty p shells aren't projected on, so their neighbours' counts and shares take in part of that weight.", "The remaining notes are on the crystal's structure and ground state.", "Where the moments lie on non-metals, the gap in r²SCAN can be far narrower than a hybrid functional's.", "r²SCAN can choose the wrong magnetic order, or give one to a crystal that really has none."], "caution": "The crystal's structure or ground state is in some doubt; see the notes after the results.", "structure": {"cell": {"a": 6.2, "b": 6.212, "c": 6.924, "alpha": 74.04, "beta": 83.6, "gamma": 89.83}, "sites": [["Na", "2i", 0.1053, 0.3555, 0.383], ["Na", "2i", 0.3511, 0.6433, 0.8444], ["Na", "2i", 0.4691, 0.7451, 0.351], ["V", "1a", 0, 0, 0], ["F", "2i", 0.0167, 0.2629, 0.0566], ["F", "2i", 0.0543, 0.8669, 0.2514], ["F", "2i", 0.2361, 0.5234, 0.5998], ["F", "2i", 0.284, 0.0183, 0.9146], ["F", "2i", 0.3568, 0.5473, 0.1663], ["F", "2i", 0.4099, 0.1051, 0.4051]], "relaxed_in": "r²SCAN", "starting_structure": "a calculated one from the Alexandria database"}, "values": {"filled_shells": {"V 3d": {"electrons_per_atom": 2.6, "centre_eV": -5.51, "lower_mark_eV": -6.0, "upper_mark_eV": -5.1}, "F 2p": {"electrons_per_atom": 5.6, "centre_eV": -2.4, "lower_mark_eV": -5.1, "upper_mark_eV": -0.3}}, "shares_within_0.3_eV_of_the_valence_band_top_percent": {"F 2p": 99, "the rest": 1}, "shares_within_0.3_eV_of_the_conduction_band_bottom_percent": {"F 2p": 97, "V 3d": 1, "the rest": 2}, "shares_of_the_highest_filled_state_percent": {"F 2p": 99, "the rest": 1}, "shares_of_the_lowest_empty_state_percent": {"F 2p": 95, "V 3d": 3, "the rest": 3}}, "ground_state": {"method": "r²SCAN", "program": "our DFT code", "energy_above_hull_meV_per_atom": 56, "magnetic_order": "antiferromagnetic", "kind_of_order_is_decided_in_this_method": false}, "notes_on_the_results": {"notes": ["The remaining notes are on the crystal's structure and ground state.", "The crystal's relaxation began in space group R-3 with 19 atoms in the primitive cell, and didn't keep that symmetry.", "Against the structure on which the magnetic orders were first compared, the lowest one's relaxation strains the crystal by up to 15.1% and shifts atoms by up to 0.85 Å.", "Relaxed from the crystal's structure, a start with parallel spins ends as low or lower, so the magnetic order is in doubt."]}, "run_times": {"this_property": ["Our DFT code, r²SCAN single point with density of states (38 atoms, 80 k-points, 504-point k-mesh for the density of states, spin-polarised): 5.4 min on 16 vCPUs (Intel Xeon)."]}}